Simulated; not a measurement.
{"material": "A free film of wurtzite (P6₃mc) GaN with (11-20) faces, 10 layers of cations thick, at its crystal's own lattice, with 1 × (NH3 taken up) on each face of the cell", "series": ["A free film of a compound in the phase wurtzite (P6₃mc) with (11-20) faces, 10 layers of cations thick, at its crystal's own lattice, with 1 × (NH3 taken up) on each face of the cell. What changes is the compound.", "A free film of wurtzite (P6₃mc) GaN with (11-20) faces, 10 layers of cations thick, at its crystal's own lattice, with both faces ended alike. What changes is the ending."], "method": "Plane-wave PAW DFT in VASP 6.6.1, with static nuclei and a 600 eV cutoff, on a neutral periodic film of Ga20N22H6 with 14 Å of vacuum and a dipole correction. It was cut from the crystal's r²SCAN+rVV10 structure (indexed on a cell of 3.185, 3.185 and 5.188 Å at 90.0°, 90.0° and 120.0°), with a face of 5.188 × 5.516 Å at 90.0°. Energies are on a 2×3 k-mesh that is shifted off Γ. Levels are on a 4×4 one with Γ, which can miss a band's edge, and so are HSE06's energies, as differences from r²SCAN+rVV10's. One-shot HSE06 is HSE06's energy and levels on r²SCAN+rVV10's orbitals, without self-consistency. There is no vibrational energy, substrate or electrode. The learned potential PET-MAD, with an electrostatic term of ours, relaxed 483 arrangements of a face on 1 cut of the crystal, with the inside held, and then 42 whole films. With its steps, r²SCAN+rVV10 relaxed 4 structures, and this is the lowest that keeps the phase. The others ended +0.10, +0.14 and +0.20 eV from it. No larger cell was searched, and no other phase unless the film fell into it. Every atom was free, with no symmetry. The other functionals' values are single points on that structure and on its crystal's. By our own marks, a film keeps its phase if at most a twentieth of its middle layers' bonds break, as few are new, and as vectors they lie within 0.28 Å of the crystal's on average. A bond that moves by over 1.2 Å counts as broken.", "known_errors": ["r²SCAN+rVV10's adsorption energies of water, with no vibrations, against 10 heats measured on oxides' powders: 39% off on average (our mark is 25%), and 10 are too large in size; the changes between them are 59% off (mark 50%), and 26 of 33 go the right way. This missed our marks.", "r²SCAN+rVV10's adsorption energies of water and ammonia, with no vibrations, against 6 from thermal desorption off single faces of TiO2 and MgO: 24% off on average (our mark is 25%), and 5 are too large in size; the changes between them are 40% off (mark 50%), and 6 of 6 go the right way. This met our marks.", "r²SCAN+rVV10's surface energies with water, against 7 measured on powders: 62% off on average (our mark is 25%), and 0 are too large in size; the changes between them are 92% off (mark 50%), and 13 of 17 go the right way. This missed our marks.", "The crystals' ionisation energies in HSE06, one-shot or self-consistent, against 9 from photoemission on oxides and GaN: 7% off on average (our mark is 10%), and 3 are too large in size; the changes between them are 71% off (mark 50%), and 24 of 27 go the right way. This missed our marks.", "A search with twice the effort, from another seed, found a lower form, by over 0.02 J/m², in 3 of 34 films with an ending or moved ions that keep their phase. The largest gain was 0.09 J/m², or 8% of their mean surface energy.", "The records give the forms so found, but a film with no such start may have missed as much.", "With hydrogen on the faces, the levels depend on which of several nearly tied arrangements is lowest. In 33 of our first 94 watered films with several forms, those within 0.1 eV of each other differed by over 0.5 eV in the vacuum's step, and by up to 1.9 eV, or 30% of an ionisation energy.", "In PBEsol, Quantum ESPRESSO's energies for each area differ from VASP's by 1.1% on average, in 82 of our bare films.", "On average over the 22 of our bare GaN films that had both, one-shot HSE06 differs from self-consistent HSE06 by 0.2% in the energy for each area, +0.15 eV (+2.4%) in the ionisation energy and -0.00 eV (-0.1%) in the gap."], "thickness_at_the_crystal's_density_nm": 1.59, "r²SCAN+rVV10_phase": "Of the 48 bonds that its middle has as cut, it has broken 0, and it has made 0 new. As vectors they lie 0.02 Å from the crystal's. The coordination there is 4.0. So it keeps its phase.", "energies": {"about": "The film's energy over that of its crystal and the gases, for the area of its two faces, so it's their mean. The cell takes up 2 NH3, as free molecules at 0 K.", "surface_energy_J_per_m2": {"r²SCAN+rVV10": 1.137, "r²SCAN": 0.995, "PBEsol": 0.903, "LDA": 0.869, "one-shot HSE06": 0.97, "spread_as_percent_of_the_main_value": 24}, "the_compound's_usual_phase": "wurtzite (P6₃mc)", "the_film's_energy_over_that_phase's_crystal_and_the_gases_meV_per_cation": {"r²SCAN+rVV10": 203.1, "r²SCAN": 177.7, "PBEsol": 161.3, "LDA": 155.3, "one-shot HSE06": 173.3}, "coverage": "3.49 × (NH3 taken up) per nm²", "energy_of_the_change_from_the_bare_film_eV": {"for": "each (NH3 taken up)", "r²SCAN+rVV10": -1.884, "r²SCAN": -1.73, "PBEsol": -1.717, "LDA": -2.093, "one-shot HSE06": -1.615, "methods_agree_on_the_sign": "yes"}}, "r²SCAN+rVV10_stress": {"about": "The film's stress beyond its crystal's, as the mean of its two faces. It's positive where a face would shrink, and x is along the cell's first axis.", "surface_stress_N_per_m": {"xx": -0.46, "yy": -0.68, "xy": 0.0}}, "r²SCAN+rVV10_polarisation": {"cations'_mean_shift_against_the_anions_along_x_y_and_the_normal_A": {"in_the_crystal": [0.64, 0.0, 0.0], "in_the_film's_middle": [0.64, 0.0, 0.0]}, "about_that_shift": "The film's is the crystal's, plus the mean change in each middle cation's offset from the centre of the 5 anions that are its nearest in the unstrained crystal.", "that_shift_in_the_middle_along_the_crystal's_as_percent_of_it": 100}, "levels_eV": {"the_top's_vacuum_over_the_bottom's": {"r²SCAN+rVV10": 0.0, "r²SCAN": 0.0, "PBEsol": 0.0, "LDA": 0.0}, "about_the_edges": "Against the vacuum beside each face. The film's own edges are its last filled and first empty levels, wherever in the film they lie. The crystal's edges are those of the bulk, placed by the mean potential at the middle layers' cations, so they leave out surface states and confinement.", "the_film's_own_edges": {"r²SCAN+rVV10": {"top": {"ionisation_energy": 5.44, "electron_affinity": 3.14}, "bottom": {"ionisation_energy": 5.44, "electron_affinity": 3.14}, "gap": 2.3}, "one-shot HSE06": {"top": {"ionisation_energy": 6.01, "electron_affinity": 2.8}, "bottom": {"ionisation_energy": 6.01, "electron_affinity": 2.8}, "gap": 3.21}}, "the_crystal's_edges": {"r²SCAN+rVV10": {"top": {"ionisation_energy": 5.44, "electron_affinity": 3.15}, "bottom": {"ionisation_energy": 5.43, "electron_affinity": 3.15}, "gap": 2.28}, "one-shot HSE06": {"top": {"ionisation_energy": 5.98, "electron_affinity": 2.82}, "bottom": {"ionisation_energy": 5.98, "electron_affinity": 2.82}, "gap": 3.16}}, "change_in_the_crystal's_ionisation_energy_from_the_bare_film_as_the_faces'_mean": {"r²SCAN+rVV10": -0.65, "one-shot HSE06": -0.64, "methods_agree_on_the_sign": "yes"}}, "r²SCAN+rVV10_structure": {"about": "Coordinations are Hoppe's effective ones, with their weighted bond lengths. An anion's charge is Bader's, with its hydrogens'. A face's anions are those down to 1.2 Å under its outer layer of cations.", "space_group_within_0.05_A": "P2_1", "its_cut_leaves_two_like_faces": true, "the_crystal": {"coordination": 4.0, "bond_A": 1.949, "bader_charge_e": 1.62, "anions": ["2 N on 4 cations at 1.95 Å, -1.62 e"]}, "layers_of_cations_from_the_top": {"coordination": [3.4, 4.0, 4.0, 4.0, 4.0, 4.0, 4.0, 4.0, 4.0, 3.4], "bond_A": [1.905, 1.945, 1.951, 1.948, 1.948, 1.948, 1.948, 1.951, 1.945, 1.904], "bader_charge_e": [1.58, 1.63, 1.62, 1.62, 1.62, 1.62, 1.62, 1.62, 1.63, 1.58]}, "spacings_between_them_A": [1.497, 1.615, 1.584, 1.593, 1.589, 1.593, 1.584, 1.615, 1.497], "their_changes_from_the_crystal's_percent": [-6.0, 1.4, -0.5, 0.0, -0.2, 0.0, -0.5, 1.4, -6.0], "each_face's_anions_and_any_foreign_ones_inside": {"top": ["1 N on 3 cations at 1.88 Å, -1.56 e", "1 NH on 3 cations at 1.95 Å, -1.05 e", "1 NH2 on 1 cation at 1.89 Å, -0.57 e"], "bottom": ["1 N on 3 cations at 1.88 Å, -1.56 e", "1 NH on 3 cations at 1.95 Å, -1.05 e", "1 NH2 on 1 cation at 1.89 Å, -0.57 e"]}, "cell_A": [[5.188, 0.0, 0.0], [0.0, 5.516, 0.0], [0.0, 0.0, 33.2]], "fractional_positions": {"H": "0.8775 0.7183 0.7888; 0.8764 0.4767 0.7597; 0.4627 0.7512 0.7387; 0.9625 0.7493 0.2613; 0.3765 0.0239 0.2403; 0.3769 0.7822 0.2112", "N": "0.8327 0.6567 0.7609; 0.8785 0.1572 0.7153; 0.3683 0.8331 0.7148; 0.8786 0.6618 0.6681; 0.3748 0.3306 0.6676; 0.3779 0.8311 0.6200; 0.8785 0.1651 0.6196; 0.8782 0.6662 0.5720; 0.3775 0.3333 0.5717; 0.3781 0.8333 0.5240; 0.8780 0.1666 0.5239; 0.3780 0.3340 0.4761; 0.8781 0.6672 0.4760; 0.8775 0.1673 0.4283; 0.3783 0.8344 0.4280; 0.3785 0.3354 0.3804; 0.8779 0.6694 0.3800; 0.8747 0.1699 0.3324; 0.3786 0.8387 0.3319; 0.8681 0.6674 0.2852; 0.3784 0.3434 0.2847; 0.3326 0.8440 0.2392", "Ga": "0.9905 0.8283 0.7184; 0.5303 0.1396 0.7083; 0.9980 0.3287 0.6693; 0.5049 0.6592 0.6672; 0.0001 0.8310 0.6205; 0.5029 0.1638 0.6187; 0.0006 0.3328 0.5720; 0.5019 0.6663 0.5718; 0.0014 0.8334 0.5241; 0.5017 0.1664 0.5237; 0.0017 0.3342 0.4762; 0.5014 0.6672 0.4759; 0.0020 0.8343 0.4282; 0.5007 0.1678 0.4280; 0.0030 0.3367 0.3813; 0.5002 0.6696 0.3795; 0.0049 0.8413 0.3328; 0.4980 0.1719 0.3307; 0.0302 0.3609 0.2917; 0.4903 0.6722 0.2816"}}, "run_times": ["a crystal's r²SCAN+rVV10 relaxation in VASP, with steps from PET-MAD (4 atoms): 391 s on 8 vCPUs (AMD EPYC).", "a search of the faces with the learned potential PET-MAD, 5 runs (40 to 48 atoms): 118 to 334 s each on 16 vCPUs (AMD EPYC).", "a film's r²SCAN+rVV10 relaxation in VASP, with steps from PET-MAD, 5 runs (40 to 48 atoms): 863 to 1,332 s each on 16 vCPUs (AMD EPYC).", "relaxations with the learned potential PET-MAD (48 atoms): 23 s on 8 vCPUs (AMD EPYC).", "a film's single points in VASP, in r²SCAN+rVV10, r²SCAN, PBEsol and the LDA, with Bader's charges by critic2, 2 runs (40 to 48 atoms): 1,073 to 1,599 s each on 16 vCPUs (AMD EPYC, Intel Xeon).", "a film's one-shot HSE06 single point in VASP, after one in r²SCAN+rVV10 (48 atoms): 1,581 s on 32 vCPUs (AMD EPYC).", "a crystal's single points in VASP, in r²SCAN+rVV10, r²SCAN, PBEsol and the LDA, with Bader's charges by critic2, 2 runs (4 atoms): 211 to 286 s each on 8 vCPUs (AMD EPYC).", "a crystal's one-shot HSE06 single point in VASP, after one in r²SCAN+rVV10, 2 runs (4 atoms): 320 to 599 s each on 8 vCPUs (AMD EPYC).", "a film's one-shot HSE06 single point in VASP, after one in r²SCAN+rVV10 (40 atoms): 1,998 s on 16 vCPUs (AMD EPYC).", "a molecule's r²SCAN+rVV10 relaxation in VASP, and its single points in the other functionals (4 atoms): 344 s on 16 vCPUs (Intel Xeon)."]}